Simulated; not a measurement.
{"formula": "Cs2HgH2Br6", "space_group": "C2/m", "property": "band gap", "method": {"name": "HSE06, without phonons or spin–orbit coupling, but for the values that name the coupling", "program": "dft", "known_error": "In our tests on 150 semiconductors to which it gave 1 to 4 eV, HSE06 missed the measured gap by 0.3 eV on average, and was up to about 1 eV too narrow in ionic ones."}, "notes": ["The change that spin–orbit coupling makes to the gap is from HSE06 made self-consistent with it.", "Coordinates of k are in the reciprocal axes of the conventional cell."], "caution": "The crystal's structure or ground state is in some doubt; see the notes after the results.", "values": {"band_gap_eV": 2.63, "gap_type": "indirect", "valence_top_at": "zone-boundary point k = (0, 0, 0.5)", "conduction_bottom_at": "Γ", "least_direct_gap_eV": 2.75, "least_direct_gap_at": "Γ", "band_gap_with_spin_orbit_eV": 2.61, "least_direct_gap_with_spin_orbit_eV": 2.72}, "structure": {"cell": {"a": 12.713, "b": 7.846, "c": 8.773, "beta": 128.35}, "sites": [["Cs", "4i", 0.2441, 0, 0.7389], ["Hg", "2a", 0, 0, 0], ["H", "4i", 0.3879, 0, 0.2711], ["Br", "4i", 0.3048, 0, 0.3315], ["Br", "8j", -0.0109, 0.241, 0.2114]], "relaxed_in": "r²SCAN+rVV10", "starting_structure": "a calculated one from the Alexandria database"}, "ground_state": {"method": "r²SCAN+rVV10", "program": "dft", "energy_above_hull_meV_per_atom": 48, "band_gap_eV": 2.0, "band_gap_with_spin_orbit_eV": 1.98, "magnetic_order": "none"}, "notes_on_the_results": {"notes": ["The remaining notes are on the crystal's structure and ground state.", "The crystal's relaxation moved far from the starting structure."]}, "run_times": {"this_property": ["HSE06 single point with band energies, 2 runs (11 atoms): 12 s (16 k-points, bands at 1 k-point) and 21 s (3×3×3 k-mesh, bands at 6 k-points) on 16 vCPUs (Intel Xeon).", "HSE06+SOC single point with band energies (11 atoms, 16 k-points, bands at 1 k-point): 60 s on 16 vCPUs (Intel Xeon).", "Together these used 25 vCPU-minutes."]}}